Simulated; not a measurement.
{"formula": "NbNiIrGa", "space_group": "I-4m2", "property": "plasma frequency and Fermi velocity", "method": {"name": "r²SCAN", "program": "The DFT code and BoltzTraP2 26.3.1", "known_error": "In our tests on 28 metals, its plasma frequencies missed the measured ones by 13% in the median and were mostly too high, most of all in the magnets Fe and FeSn, at 1.7 and 2.6 times the measured."}, "notes": ["BoltzTraP2 interpolated the bands from 301 irreducible k-points. The sums over the Fermi surface are at 300 K, without spin–orbit coupling. The plasma frequency is Drude's, unscreened. All electrons are taken to have one mean free path λ, which isn't calculated. Correlations that make electrons heavier are left out.", "These are the figures of the magnetic order that is given, and can change much with that order.", "The remaining notes are on the crystal's structure and ground state.", "r²SCAN can give a metal moments that are too large, or that the real one lacks, and can choose the wrong order."], "values": {"plasma_frequency_eV": 1.78, "rms_fermi_velocity_1e5_m_per_s": 3.73, "resistivity_times_mean_free_path_1e-16_ohm_m2": 61.4, "lowest_plasma_frequency_eV": 1.7, "highest_plasma_frequency_eV": 1.92, "resistivity_times_mean_free_path_along_best_axis_1e-16_ohm_m2": 53.2, "resistivity_times_mean_free_path_along_worst_axis_1e-16_ohm_m2": 66.6, "spin_polarisation_of_current_percent": 45}, "structure": {"cell": {"a": 4.005, "c": 7.106}, "sites": [["Nb", "2a", 0, 0, 0], ["Ni", "2c", 0, 0.5, 0.25], ["Ir", "2d", 0, 0.5, 0.75], ["Ga", "2b", 0, 0, 0.5]], "relaxed_in": "r²SCAN", "starting_structure": "a calculated one from the Alexandria database"}, "ground_state": {"method": "r²SCAN", "program": "dft", "energy_above_hull_meV_per_atom": 40, "magnetic_order": "ferromagnetic"}, "notes_on_the_results": {"notes": ["The plasma frequency is 1.70 eV in the ab plane and 1.92 along c, with a root mean square of 1.78.", "The resistivity times λ is 66.6 × 10⁻¹⁶ Ω m² in the ab plane and 53.2 along c, with a harmonic mean of 61.4.", "The mean plasma frequency is 1.51 eV for the majority spin and 0.93 eV for the minority spin, which add in squares. In these sums the two spins have 0.09 and 0.04 states per eV and atom, with root-mean-square velocities of 3.78 and 3.61 × 10⁵ m/s. With one relaxation time, the current's spin polarisation is 45%, in favour of the majority spin."]}, "run_times": {"this_property": ["r²SCAN single point with band energies, 3 runs (4 atoms, 3,888 k-points, spin-polarised): from 14 s (bands at 163 k-points) to 20 s (bands at 301 k-points) on 16 vCPUs (AMD EPYC), summing to 52 s.", "BoltzTraP2, band interpolation and Boltzmann transport, 2 runs (4 atoms, 8 bands): 7 s (163 irreducible k-points) and 9 s (301 irreducible k-points) on 4 vCPUs (AMD EPYC).", "Together these used 15 vCPU-minutes."]}}